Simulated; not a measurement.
{"formula": "Pt3Te4", "space_group": "R-3m", "property": "Seebeck coefficient against doping and temperature", "of": {"carriers": "holes"}, "method": {"name": "Boltzmann equation at a constant relaxation time, on HSE06's bands with spin–orbit coupling, as our own script fitted them to its levels and r²SCAN's", "program": "The DFT code and BoltzTraP2 26.3.1", "known_error": "In our tests on five undoped semimetals at 300 K, it had the wrong sign in two, and missed the measured coefficients by 8 to 79 μV/K, while it gave another, Fe₂VAl, a false gap of about 1 eV. In later tests with the DFT code on ScAs and WSi₂, whose bands overlap by over 1 eV, it had the right signs, and missed their small coefficients by up to 7 μV/K. Our only test on a doped crystal whose bands overlap by over 0.1 eV in r²SCAN was Cu₃SbSe₄, which is really a semiconductor, and there it missed measured coefficients by up to 370 μV/K."}, "notes": ["Each mass is that of one parabolic band with as many holes and the same conductivity or Seebeck coefficient. Those are of the holes alone, and count the undoped crystal's own among them.", "The values without an axis are for grains of all orientations side by side.", "While one sign of carrier conducts, the coefficient depends on how the relaxation time changes with energy, and not on its length. The second set of values has scattering in proportion to the density of states, which in doped crystals missed measurements by more, nearly always falling short, and sometimes had the wrong sign. Among undoped semimetals it had the measured sign in CoSi, NbP, NbAs, TaAs and ScAs, but on r²SCAN's bands not in Fe₂VAl.", "Doping only moves the Fermi level in the static crystal's bands, which is crude at 10²¹ per cm³. Phonon drag and polarons are left out, and whether the crystal can be so doped or so heated isn't calculated."], "caution": "Some of these results are doubtful; see the notes after them.", "structure": {"cell": {"a": 3.996, "c": 35.965}, "sites": [["Pt", "3a", 0, 0, 0], ["Pt", "6c", 0, 0, 0.1464], ["Te", "6c", 0, 0, 0.2949], ["Te", "6c", 0, 0, 0.4459]], "relaxed_in": "r²SCAN+rVV10", "starting_structure": "a measured one from the Crystallography Open Database"}, "values": {"seebeck_coefficient_microvolt_per_K": null}, "ground_state": {"method": "r²SCAN+rVV10", "program": "dft", "energy_above_hull_meV_per_atom": 0, "magnetic_order": "none"}, "notes_on_the_results": {"notes": ["The interpolation misses further points by about 14 meV, which is more than our check allows. So the figures are only a guide, and aren't counted as this crystal's values.", "The bands are r²SCAN's, corrected by a fit to HSE06's own levels at 47 k-points. Near the edges the fit misses a point that is left out of it by about 8 meV, on average.", "The bands have an overlap of 3.01 eV, against an overlap of 2.52 eV in r²SCAN with spin–orbit coupling. A narrow gap or an overlap can change much with the method, and these results with it. HSE06 was made self-consistent on a thin k-mesh, which can widen a narrow gap by about 0.05 eV.", "Within 0.3 eV of their top, the valence bands have maxima at a point near k = (0.03, 0.04, 0.05) (one valley) and at the zone-boundary point k = (0, 0, 1.5) (one valley, 0.14 eV lower). Here k is in the reciprocal axes of the conventional cell. Valleys with a barrier of under 15 meV between them count as one.", "BoltzTraP2 interpolated the bands from 787 k-points that symmetry leaves distinct, and misses further points in and around the overlap by about 14 meV.", "If the real crystal has a gap, even HSE06 may leave it too narrow or closed, since the structure was relaxed without one, which can move the bonds that set it.", "The undoped crystal's own electrons and holes change the coefficient by 10 μV/K or more up to 10²⁰ per cm³ at 300 K, up to 10²¹ at 600 K and up to 10²¹ at 900 K, and the second set's often at heavier doping and lower temperature too. Those values hang on the overlap, and on giving electrons and holes the same relaxation time.", "The undoped values hang on the overlap, and the coefficient above all on the assumption that electrons and holes have the same relaxation time.", "The highest power factor is sought among the dopings of 10¹⁷ to 10²¹ per cm³ that give the coefficient the carriers' own sign, and leave the Fermi level within 0.5 eV of the overlap. At 300, 600 and 900 K it is still rising at one of those limits. At 300, 600 and 900 K its coefficient is under 100 μV/K in size, so the carriers' own conduction of heat would leave a poor thermoelectric."]}, "run_times": {"this_property": ["r²SCAN single point, 2 runs (7 atoms): 5 s (64 k-points) and 12 s (675 k-points) on 4 vCPUs (AMD EPYC).", "r²SCAN single point with band energies (7 atoms, 338 k-points, bands at 140 k-points): 18 s on 4 vCPUs (AMD EPYC).", "r²SCAN+SOC single point with band energies, 13 runs (7 atoms, 392 k-points): from 10 s (bands at 5 k-points) to 26 s (bands at 88 k-points) on 16 vCPUs, summing to 4.6 min.", "Gaussian-process model of a hybrid's correction to the bands, 4 runs: 1 to 2 s each on 4 vCPUs (Intel Xeon), summing to 5 s.", "HSE06+SOC single point with band energies, 3 runs (7 atoms, 25 k-points, light settings): from 4.1 min (bands at 12 k-points) to 6.0 min (bands at 18 k-points) on 16 vCPUs (AMD EPYC), summing to 14 min.", "BoltzTraP2, band interpolation and Boltzmann transport (7 atoms, 15 bands, 787 irreducible k-points): 45 s on 4 vCPUs (Intel Xeon).", "BoltzTraP2, band interpolation and search for valleys (7 atoms, 15 bands, 787 irreducible k-points): 29 s on 4 vCPUs (Intel Xeon).", "Together these used 5.2 vCPU-hours."]}}